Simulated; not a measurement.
{"formula": "C11H15AgCl2N2O6S", "space_group": "P2_1", "property": "Bader charges", "method": {"name": "r²SCAN+rVV10, with Bader's analysis of the density", "program": "our DFT code", "known_error": "In our tests on over 100 crystals, our DFT code's and VASP's mean charges of an element differed by 0.01 e in the median, and by about 0.3 e at most, in perchlorates, where our DFT code's match a calculation with all the electrons."}, "notes": ["Sites are numbered by element in the order of the structure's list, and are given only where an element's atoms differ by 0.05 e or more.", "A Bader charge is not an oxidation state: in a salt it's usually smaller, and in an alloy it also counts how the atoms share the space.", "Our own script averages the atoms' charges, and gives any maximum of the density on a bond between two like atoms of a non-metal or metalloid to those atoms.", "The remaining notes are on the crystal's structure and ground state.", "r²SCAN+rVV10 puts Cu's and Ag's filled d levels too high, so such a compound's gap is typically 0.6 to 1.1 eV too narrow, and can close."], "structure": {"cell": {"a": 9.124, "b": 7.416, "c": 11.723, "beta": 98.84}, "sites": [["Ag", "2a", 0.1484, 0.0232, 0.2686], ["C", "2a", 0.3121, 0.8827, 0.0804], ["C", "2a", 0.3518, 0.6351, 0.3789], ["C", "2a", 0.3757, 0.5253, 0.2852], ["C", "2a", 0.3584, 0.0356, 0.6585], ["C", "2a", 0.3808, 0.1469, 0.5665], ["C", "2a", 0.4011, 0.4309, 0.8177], ["C", "2a", 0.425, 0.8119, 0.0274], ["C", "2a", 0.4289, 0.3358, 0.9211], ["C", "2a", 0.4787, 0.695, 0.4527], ["C", "2a", 0.4797, 0.995, 0.2307], ["C", "2a", 0.4836, 0.977, 0.7327], ["O", "2a", 0.0503, 0.4785, 0.6395], ["O", "2a", 0.041, 0.6263, 0.8999], ["O", "2a", 0.0887, 0.2753, 0.9316], ["O", "2a", 0.103, 0.132, 0.715], ["O", "2a", 0.1042, 0.8853, 0.5803], ["O", "2a", 0.2111, 0.8449, 0.7836], ["N", "2a", 0.2143, 0.6873, 0.3945], ["N", "2a", 0.3383, 0.9715, 0.1811], ["H", "2a", 0.0104, 0.479, 0.5575], ["H", "2a", 0.108, 0.6909, 0.8569], ["H", "2a", 0.0364, 0.2148, 0.9881], ["H", "2a", 0.0744, 0.5001, 0.9122], ["H", "2a", 0.0825, 0.2001, 0.8631], ["H", "2a", 0.0785, 0.3528, 0.6555], ["H", "2a", 0.1246, 0.6272, 0.3483], ["H", "2a", 0.198, 0.7439, 0.4704], ["H", "2a", 0.1968, 0.8666, 0.0425], ["H", "2a", 0.2894, 0.4554, 0.774], ["H", "2a", 0.3372, 0.283, 0.9598], ["H", "2a", 0.3966, 0.7386, 0.9473], ["H", "2a", 0.4658, 0.7837, 0.5241], ["H", "2a", 0.4965, 0.0672, 0.3121], ["H", "2a", 0.4694, 0.8929, 0.8055], ["S", "2a", 0.1809, 0.9677, 0.6863], ["Cl", "2a", 0.2236, 0.4488, 0.1907], ["Cl", "2a", 0.2311, 0.235, 0.474]], "relaxed_in": "r²SCAN+rVV10", "starting_structure": "a measured one from the Crystallography Open Database"}, "values": {"mean_charges_e": {"Ag": 0.64, "C": 0.14, "O": -1.33, "N": -1.3, "H": 0.36, "S": 3.42, "Cl": -0.23}, "charges_of_unlike_sites_e": {"C1": 0.53, "C2": 0.58, "C3": 0.07, "C4": -0.15, "C5": 0.05, "C6": -0.03, "C7": -0.02, "C8": -0.04, "C9": 0.02, "C10": 0.52, "C11": 0.03, "O1": -1.2, "O2": -1.27, "O3": -1.27, "O4": -1.42, "O5": -1.41, "O6": -1.41, "H1": 0.62, "H2": 0.64, "H3": 0.64, "H4": 0.65, "H5": 0.62, "H6": 0.63, "H7": 0.47, "H8": 0.49, "H9": 0.09, "H10": 0.1, "H11": 0.13, "H12": 0.08, "H13": 0.08, "H14": 0.07, "H15": 0.11}, "mean_basin_volumes_Å3": {"Ag": 21.7, "C": 10.3, "O": 17.6, "N": 14.4, "H": 4.0, "S": 5.1, "Cl": 27.4}}, "ground_state": {"method": "r²SCAN+rVV10", "program": "our DFT code", "energy_above_hull_meV_per_atom": 237, "magnetic_order": "none"}, "notes_on_the_results": {"notes": ["The remaining notes are on the crystal's structure and ground state.", "Its volume ends 10% smaller than in the measured structure from which it began. The calculation leaves out thermal and zero-point expansion."]}, "run_times": {"this_property": ["Our DFT code, r²SCAN+rVV10 single point with Bader charges (76 atoms, 60 k-points): 66 s on 16 vCPUs (Intel Xeon)."]}}